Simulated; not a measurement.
{"guest": "N", "face": "Ti₅Si₃(0001)", "about": "N on the face and between the atoms under it. That bears on whether it gathers at the face of a growing film of Ti5Si3, or is buried in it. The face was cut from the crystal with a = 7.44, c = 5.10 Å, with Si and Ti outermost. In r²SCAN+rVV10 a thinner clean slab has a lower magnetic state, which isn't used.", "coverage": "2 N atoms in the cell, or 4.2 on each nm². One goes under the face while the others stay on their sites.", "method": "Plane-wave PAW DFT in VASP 6.6.1, with its usual datasets at 450 eV. rev-vdW-DF2 made the structures, from the proposals of the learned potential PET-MAD. RPBE, BEEF-vdW and r²SCAN+rVV10 are single points on those, with all lengths scaled to each one's own lattice. The face is an ideal one, in a small cell with no other defect, and energies are electronic unless they say otherwise. The slab is Ti28Si18, 12.8 Å thick with its lowest 16 atoms held, in a cell of 0.48 nm² by 26.3 Å. Its k-mesh is 3×3 for structures and 5×5 for energies, which are extrapolated from a Gaussian smearing of 0.2 eV, and have a dipole correction. The slab's runs have no spin, and each state was tested for a magnet from one start in rev-vdW-DF2. Against rev-vdW-DF2's, lengths are +1.1% in RPBE, +0.2% in BEEF-vdW, +0.0% in r²SCAN+rVV10. A depth is measured from the surface that a ball of radius 4 Å traces as it rolls over the film's nuclei. An atom is on the face where that is negative, shallow down to 2.15 Å, and deep from there to 4.3 Å.", "search": "PET-MAD relaxed 64 layers on the lone atom's sites, and DFT 3 of them. The layer is the lowest whose atoms all stay apart and on the face. The atom that goes under is PET-MAD's most weakly bound, among those whose removal moves no other by over 0.9 Å, if there are any. PET-MAD relaxed 370 starts of that atom, on the face and under it, and found 45 minima that leave the other atoms on their sites. DFT relaxed the lowest few of each zone. A zone's state is the lowest that ended there. Any structure in which whole planes of the film had slid was set aside, even if lower, since these values are for the unfaulted film. PET-MAD then tried 96 bands between near minima, and 48 pushes of the atom. A top is the highest saddle that DFT converged on the lowest route that was found between two states, and was followed down on both sides. A route may begin at any site on the face whose depth is less than −0.8 Å, since moves along the face are taken to be easier. A lower state or route may exist, and a hop this near the face needn't have the bulk's barrier.", "known_errors": ["Our check against measurements, mostly quoted ones, had only lone atoms in pure metals, with no halogen and only two on a lattice site. It added the interstitials' zero-point energies. For the deepest H's energy against the enthalpy of solution in the bulk, in 14 cases (H), rev-vdW-DF2 was off by a mean 0.11 eV (24% of their mean size), and by 21% in the changes between them, which met our mark. The first figure is 42% in RPBE, 52% in BEEF-vdW and 23% in r²SCAN+rVV10. For the face's state against the deepest, beside the enthalpy of segregation, in 15 cases (C, S, Si and H), rev-vdW-DF2 was off by a mean 0.29 eV (23% of their mean size), and by 56% in the changes between them, which missed our mark. The first figure is 25% in RPBE, 25% in BEEF-vdW and 30% in r²SCAN+rVV10. Those on a lattice site were off by 0.70 eV (50%) and 0.75 eV (79%), against measurements that we had marked beforehand as weak.", "For the barriers against measured ones, most of which are of diffusion in the bulk and were set beside the inner hop's, in 15 cases (C, H, N and O), rev-vdW-DF2 was off by a mean 0.24 eV (18% of their mean size), and by 34% in the changes between them, which missed our mark. The first figure is 17% in RPBE, 19% in BEEF-vdW and 19% in r²SCAN+rVV10.", "In random samples, the differences between a case's states and tops moved by a mean 0.01 eV (1% of their mean size) and at most 0.10 eV, in 174 cases, with two more k-points each way in rev-vdW-DF2. Lone atoms' formation energies then moved by a mean 0.01 eV (1% of their mean size) and at most 0.14 eV, in 171 cases. The Bader charges' grid wasn't tested.", "Our DFT code, a second code with its own datasets, differed on the energies between states and tops by a mean 0.02 eV (1% of their mean size) and at most 0.14 eV, in 122 cases, and in r²SCAN+rVV10 by a mean 0.02 eV (1% of their mean size) and at most 0.15 eV, in 122 cases. It didn't repeat the formation energies.", "On lattice sites, a larger slab moved those differences in rev-vdW-DF2 by a mean 0.11 eV (13% of their mean size) and at most 0.53 eV, in 18 cases, and the formation energies by a mean 0.09 eV (5% of their mean size) and at most 0.59 eV, in 20 cases.", "Between the atoms, a larger slab moved those differences in rev-vdW-DF2 by a mean 0.08 eV (4% of their mean size) and at most 0.37 eV, in 9 cases, and the formation energies by a mean 0.05 eV (4% of their mean size) and at most 0.20 eV, in 9 cases.", "With three times the starts, on the same potential, 1 of 119 states and 1 of 15 tops were new or over 0.05 eV lower."], "states": {"on the face": {"mean_formation_energy_eV": {"from": "NH3 less 3/2 H2, in the gas", "rev-vdW-DF2": -0.9, "RPBE": -0.46, "BEEF-vdW": -0.72, "r²SCAN+rVV10": -0.86, "range": "0.44 eV, 60% of their mean size", "signs": "agree"}, "in_rev-vdW-DF2": {"depth_Å": -0.74, "height_over_the_clean_face's_outermost_atoms_Å": 0.32, "nearest_neighbours_Å": {"Si": [1.72], "Ti": [1.88]}, "nearest_other_guest_Å": 3.43, "bader_charge_e": -1.72, "largest_move_of_a_film_atom_Å": 0.48, "strain_energy_of_the_film_without_its_guests_on_the_structures_mesh_eV": 0.89, "wavenumbers_cm-1": "255 330 774", "it_and_its_neighbours_Å": "N 0.00 0.00 0.32; Si -0.85 -1.47 0.07; Ti 0.92 1.59 -0.12; N -1.70 -2.95 0.73"}}, "shallow": {"energy_over_that_on_the_face_eV": {"rev-vdW-DF2": -2.62, "RPBE": -2.25, "BEEF-vdW": -2.38, "r²SCAN+rVV10": -2.6, "range": "0.37 eV, 15% of their mean size", "signs": "agree"}, "in_rev-vdW-DF2": {"depth_Å": 0.85, "height_over_the_clean_face's_outermost_atoms_Å": -1.39, "nearest_neighbours_Å": {"Ti": [2.1, 2.1, 2.1, 2.14, 2.15, 2.15]}, "nearest_other_guest_Å": 2.78, "bader_charge_e": -1.7, "largest_move_of_a_film_atom_Å": 0.22, "strain_energy_of_the_film_without_its_guests_on_the_structures_mesh_eV": 0.42, "wavenumbers_cm-1": "488 490 507", "it_and_its_neighbours_Å": "N 0.00 0.00 -1.39; Ti -0.81 1.47 -0.13; Ti 1.68 0.03 -0.13; Ti -0.89 -1.53 -0.27; Ti 0.88 1.52 -2.62; Ti 0.89 -1.54 -2.61; Ti -1.77 0.00 -2.61; N 0.72 1.25 0.99"}}, "deep": {"energy_over_that_on_the_face_eV": {"rev-vdW-DF2": -3.32, "RPBE": -2.87, "BEEF-vdW": -3.0, "r²SCAN+rVV10": -3.28, "range": "0.45 eV, 14% of their mean size", "signs": "agree"}, "in_rev-vdW-DF2": {"depth_Å": 3.38, "height_over_the_clean_face's_outermost_atoms_Å": -3.88, "nearest_neighbours_Å": {"Ti": [2.14, 2.14, 2.14, 2.14, 2.14, 2.14]}, "nearest_other_guest_Å": 4.6, "bader_charge_e": -1.71, "largest_move_of_a_film_atom_Å": 0.2, "strain_energy_of_the_film_without_its_guests_on_the_structures_mesh_eV": 0.64, "wavenumbers_cm-1": "467 481 486", "it_and_its_neighbours_Å": "N 0.00 0.00 -3.88; Ti 0.88 1.52 -2.66; Ti -1.76 0.00 -2.66; Ti 0.88 -1.52 -2.66; Ti 1.76 0.00 -5.10; Ti -0.88 -1.53 -5.10; Ti -0.88 1.53 -5.10; N 0.00 0.00 0.72"}}}, "barriers": {"rates": "By transition-state theory for one atom, at kT/h over the highest in free energy of the top and the two states, with no tunnelling or count of equivalent paths. Only that atom vibrates, harmonically and as in rev-vdW-DF2, with modes under 50 cm⁻¹ raised to that. At a top it has the two modes across its own motion.", "°C": [200, 300, 400], "from the face to the shallow state": {"route": "PET-MAD's route has 6 saddles, of which DFT tried the highest 3. DFT tried the tops of 3 routes.", "inward": {"no_single_barrier_or_rate": "In rev-vdW-DF2 on the structures' mesh, the route passes a minimum 1.00 eV under this state, at a depth of 1.4 Å, from which it has to climb 1.39 eV. That minimum would hold the atom, and the top's height wouldn't give the time that this way takes.", "top_over_this_state_eV": {"rev-vdW-DF2": 0.4, "RPBE": 0.8, "BEEF-vdW": 0.76, "r²SCAN+rVV10": 0.63, "range": "0.40 eV, 62% of their mean size"}}, "outward": {"barrier_eV": {"rev-vdW-DF2": 3.03, "RPBE": 3.05, "BEEF-vdW": 3.15, "r²SCAN+rVV10": 3.23, "range": "0.20 eV, 6% of their mean size"}, "rev-vdW-DF2_zero_point_change_to_the_top_eV": -0.02, "rev-vdW-DF2_prefactor_at_300_°C_per_s": "8.5e+12", "log10_rate_constant_per_s": {"rev-vdW-DF2": [-19.1, -13.5, -9.5], "RPBE": [-19.3, -13.7, -9.7], "BEEF-vdW": [-20.4, -14.5, -10.4], "r²SCAN+rVV10": [-21.3, -15.3, -11.1], "range": [2.2, 1.8, 1.6]}}, "top_in_rev-vdW-DF2": {"depth_Å": 1.39, "height_over_the_clean_face's_outermost_atoms_Å": -1.63, "nearest_neighbours_Å": {"Si": [1.78], "Ti": [1.85, 2.13, 2.14]}, "nearest_other_guest_Å": 3.18, "bader_charge_e": -1.86, "largest_move_of_a_film_atom_Å": 0.83, "strain_energy_of_the_film_without_its_guests_on_the_structures_mesh_eV": 1.67, "wavenumbers_cm-1": "359 772", "it_and_its_neighbours_Å": "N 0.00 0.00 -1.63; Si -0.57 -0.99 -3.00; Ti 0.41 0.70 0.03; Ti -0.83 1.70 -2.63; Ti 1.88 0.13 -2.64; N 1.45 2.49 -0.30"}, "minima_on_its_two_sides_in_rev-vdW-DF2": {"outer": {"is": "with one of the layer's guests under the face", "depth_Å": 1.42, "eV_against_the_top_on_the_structures_mesh": -1.39}, "inner": {"is": "shallow", "depth_Å": 1.23, "eV_against_the_top_on_the_structures_mesh": -0.44}}}, "from the shallow state to the deep state": {"route": "PET-MAD's route has 2 saddles, of which DFT tried the highest 1.", "inward": {"barrier_eV": {"rev-vdW-DF2": 2.71, "RPBE": 2.48, "BEEF-vdW": 2.62, "r²SCAN+rVV10": 2.82, "range": "0.34 eV, 13% of their mean size"}, "rev-vdW-DF2_zero_point_change_to_the_top_eV": -0.02, "rev-vdW-DF2_prefactor_at_300_°C_per_s": "7.4e+12", "log10_rate_constant_per_s": {"rev-vdW-DF2": [-15.8, -10.7, -7.2], "RPBE": [-13.4, -8.8, -5.5], "BEEF-vdW": [-14.8, -10.0, -6.6], "r²SCAN+rVV10": [-17.0, -11.8, -8.1], "range": [3.6, 3.0, 2.6]}}, "outward": {"barrier_eV": {"rev-vdW-DF2": 3.4, "RPBE": 3.1, "BEEF-vdW": 3.24, "r²SCAN+rVV10": 3.5, "range": "0.40 eV, 12% of their mean size"}, "rev-vdW-DF2_zero_point_change_to_the_top_eV": -0.02, "rev-vdW-DF2_prefactor_at_300_°C_per_s": "7.0e+12", "log10_rate_constant_per_s": {"rev-vdW-DF2": [-23.2, -16.9, -12.5], "RPBE": [-20.0, -14.3, -10.2], "BEEF-vdW": [-21.5, -15.5, -11.3], "r²SCAN+rVV10": [-24.3, -17.8, -13.2], "range": [4.3, 3.5, 3.0]}}, "top_in_rev-vdW-DF2": {"depth_Å": 2.11, "height_over_the_clean_face's_outermost_atoms_Å": -2.54, "nearest_neighbours_Å": {"Ti": [1.88, 1.88, 1.91]}, "nearest_other_guest_Å": 3.27, "bader_charge_e": -1.46, "largest_move_of_a_film_atom_Å": 0.24, "strain_energy_of_the_film_without_its_guests_on_the_structures_mesh_eV": 0.68, "wavenumbers_cm-1": "546 609", "it_and_its_neighbours_Å": "N 0.00 0.00 -2.54; Ti 1.00 1.60 -2.52; Ti -1.88 -0.06 -2.52; Ti 0.95 -1.65 -2.67; N 0.13 -0.22 0.72"}, "minima_on_its_two_sides_in_rev-vdW-DF2": {"outer": {"is": "shallow", "depth_Å": 1.07, "eV_against_the_top_on_the_structures_mesh": -2.56}, "inner": {"is": "deep", "depth_Å": 3.38, "eV_against_the_top_on_the_structures_mesh": -3.43}}}}, "doubts": ["Some of these results are doubtful; see the notes after them."], "notes_on_the_results": {"doubts": ["The state on the face isn't the lowest that was found. A structure with one of the layer's guests under the face lies 2.63 eV lower, in rev-vdW-DF2 on the structures' mesh, and such structures weren't sought for themselves.", "The top before the shallow state has a whole plane of the film shifted sideways by 0.4 Å, so its energy may depend on the slab's size.", "The top before the shallow state may be too high, as another route couldn't be settled in DFT. Its proposed saddle didn't converge.", "The top before the shallow state is mainly a motion of other atoms than the one that goes in, so its prefactors are rough."]}, "run_times": ["rev-vdW-DF2 single points on a crystal at several volumes in VASP (16 atoms): 1,258 s on 16 vCPUs (Intel Xeon).", "RPBE single points on a crystal at several volumes in VASP (16 atoms): 595 s on 16 vCPUs (AMD EPYC).", "BEEF-vdW single points on a crystal at several volumes in VASP (16 atoms): 1,285 s on 16 vCPUs (Intel Xeon).", "r²SCAN+rVV10 single points on a crystal at several volumes in VASP (16 atoms): 1,272 s on 16 vCPUs (Intel Xeon).", "a search with the learned potential PET-MAD, 9 runs (46 to 48 atoms): 7 to 6,158 s each on 16 vCPUs (AMD EPYC, Intel Xeon).", "rev-vdW-DF2 relaxation of a slab in VASP, with the learned potential PET-MAD choosing the steps, 12 runs (46 to 48 atoms): 482 to 1,080 s each on 16 vCPUs (AMD EPYC, Intel Xeon).", "rev-vdW-DF2 single point on a slab in VASP, with Bader's charges by critic2, 6 runs (46 to 48 atoms): 791 to 1,222 s each on 16 vCPUs (AMD EPYC, Intel Xeon).", "RPBE, BEEF-vdW and r²SCAN+rVV10 single points on a slab in VASP, 6 runs (46 to 48 atoms): 3,077 to 5,043 s each on 16 vCPUs (AMD EPYC, Intel Xeon).", "rev-vdW-DF2 test for spin in VASP (46 atoms): 6,282 s on 16 vCPUs (Intel Xeon).", "rev-vdW-DF2 test for spin, force constants of a guest, and single point without it in VASP, 5 runs (48 atoms): 1,599 to 3,177 s each on 16 vCPUs (AMD EPYC, Intel Xeon).", "rev-vdW-DF2 search for a saddle in VASP, with the learned potential PET-MAD choosing the steps, 6 runs (48 atoms): 1,340 to 3,482 s each on 16 vCPUs (AMD EPYC, Intel Xeon).", "rev-vdW-DF2 relaxations from a saddle's two sides in VASP, with the learned potential PET-MAD choosing the steps (48 atoms): 2,293 s on 16 vCPUs (AMD EPYC).", "rev-vdW-DF2 band between two minima in VASP, with the learned potential PET-MAD choosing the steps (48 atoms): 5,413 s on 32 vCPUs (Intel Xeon).", "rev-vdW-DF2 relaxation of a molecule, and its single points in four functionals, in VASP, 2 runs (2 to 4 atoms): 132 to 197 s each on 16 vCPUs (AMD EPYC, Intel Xeon)."]}